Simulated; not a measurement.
{"material": "amorphous La₀.₇Al₀.₃O₀.₉₁N₀.₃₉ on monolayer MoTe₂", "family": "amorphous insulators on monolayer channels", "design": {"channel": "MoTe2", "host": "La", "guest": "Al", "share": 0.3, "nitrogen": 0.3}, "what": "one cell of amorphous La₀.₇Al₀.₃O₀.₉₁N₀.₃₉", "formula": "Al13La30N17O39", "method": "Quenched from the melt with the learned potential PET-MAD, which also gave the vibrations, and relaxed with its cell in r²SCAN (our DFT code). The gap with vibrations is from one snapshot, so its difference from the gap at rest is noisy. A gap is at Γ. It passes over one filled level for every 20 anions, and up to as many empty ones that are spread over fewer than ten atoms. The optical permittivity is from r²SCAN in VASP.", "check_against_measurements": {"summary": "This method failed its check, against 20 barriers for holes by photoemission on MoS₂ and WS₂ of one or more layers. A change of insulator was 1.31 eV off (root mean square), where 0.5 was allowed and predicting no change gives 1.28. The values were 1.0 eV off, and the worst, one each of TiO₂ and ZnO, 2.5 eV. Three changes of channel on silica were 0.95 eV off, against 0.57. Six conduction edges by internal photoemission were from 0.4 eV too low to 1.4 eV too high. These figures are from before hydrogen was tethered to the anions in the melt. The channel's gap, which the barrier for electrons subtracts, is unchecked, as are the density, the permittivity and the bonds.", "properties": {}}, "caveats": ["By our own rule, a cell is partly crystallised if its cations' strongest Bragg peak is over half a perfect crystal's. Glassy ones have 0.15 to 0.4 of it, and some lie between.", "The hybrid's gaps of these glasses can miss those of real films by about 2 eV either way. Silica's is 9.9 eV against a measured 8.9 (Afanas'ev and Stesmans, 2000)."], "quench_ps": 13.8, "partly_crystallised": false, "density_g_cm3": 5.313, "optical_permittivity_zz": 4.481, "gap_ev": {"r2scan": 2.437, "hse06": 3.195, "dielectric_dependent_pbe0": 3.728, "dielectric_dependent_pbe0_with_vibrations": 3.437}, "cations": {"Al": {"anions_around": 4.077, "median_bond_angstrom": 1.827}, "La": {"anions_around": 6.0, "median_bond_angstrom": 2.479}}, "largest_force_left_ev_angstrom": 0.034, "structure_from_learned_potential": {"lattice_angstrom": [[11.871, 0.0, 0.0], [0.0, 11.871, 0.0], [0.0, 0.0, 11.871]], "sites_fractional": [["O", 0.8006, 0.8504, 0.2541], ["La", 0.6978, 0.4773, 0.5827], ["N", 0.3188, 0.1947, 0.1583], ["O", 0.4257, 0.9689, 0.0833], ["La", 0.4207, 0.2744, 0.5693], ["La", 0.4858, 0.0898, 0.2221], ["N", 0.9135, 0.1524, 0.9669], ["La", 0.8724, 0.4661, 0.3076], ["O", 0.6154, 0.8287, 0.5712], ["O", 0.3966, 0.7081, 0.5284], ["Al", 0.115, 0.5574, 0.2271], ["O", 0.1711, 0.2529, 0.3595], ["La", 0.3613, 0.8143, 0.2087], ["O", 0.8296, 0.3214, 0.6699], ["N", 0.9659, 0.7779, 0.4463], ["Al", 0.9828, 0.6321, 0.4932], ["Al", 0.7807, 0.9934, 0.2989], ["La", 0.0183, 0.8095, 0.2629], ["N", 0.22, 0.6612, 0.8628], ["La", 0.2145, 0.0239, 0.0849], ["O", 0.6876, 0.6529, 0.0317], ["O", 0.1556, 0.3411, 0.6272], ["La", 0.9802, 0.1537, 0.3389], ["Al", 0.3879, 0.5607, 0.5826], ["N", 0.3966, 0.9553, 0.3463], ["O", 0.6173, 0.6321, 0.4603], ["O", 0.8405, 0.5766, 0.4699], ["O", 0.8051, 0.0079, 0.6919], ["N", 0.7782, 0.5486, 0.755], ["La", 0.0696, 0.7473, 0.9794], ["La", 0.0711, 0.26, 0.9452], ["N", 0.9728, 0.4217, 0.8674], ["Al", 0.3259, 0.7656, 0.923], ["N", 0.719, 0.9965, 0.9593], ["N", 0.0003, 0.6162, 0.1336], ["N", 0.0732, 0.1726, 0.1502], ["La", 0.9615, 0.9241, 0.5766], ["O", 0.0737, 0.0817, 0.5193], ["O", 0.2456, 0.5637, 0.6234], ["La", 0.7753, 0.8419, 0.0512], ["La", 0.1466, 0.4865, 0.7773], ["Al", 0.6313, 0.3998, 0.1772], ["Al", 0.9511, 0.0784, 0.0997], ["N", 0.984, 0.9256, 0.0555], ["O", 0.0535, 0.1389, 0.7746], ["N", 0.5205, 0.5785, 0.6656], ["La", 0.528, 0.9631, 0.8965], ["O", 0.6121, 0.2828, 0.5859], ["La", 0.2421, 0.0632, 0.4028], ["La", 0.9984, 0.2378, 0.6206], ["O", 0.6468, 0.0286, 0.3556], ["O", 0.162, 0.9359, 0.2703], ["O", 0.0995, 0.8953, 0.7298], ["O", 0.6418, 0.815, 0.8115], ["O", 0.607, 0.2526, 0.185], ["O", 0.345, 0.8655, 0.8092], ["O", 0.2421, 0.8301, 0.0315], ["La", 0.9208, 0.9962, 0.8585], ["Al", 0.1895, 0.2673, 0.2083], ["O", 0.4808, 0.1833, 0.4183], ["O", 0.8147, 0.7866, 0.6534], ["O", 0.3365, 0.0847, 0.5863], ["Al", 0.8768, 0.6707, 0.7326], ["O", 0.2547, 0.1323, 0.9175], ["O", 0.8669, 0.0036, 0.4199], ["La", 0.2293, 0.7517, 0.6821], ["O", 0.7312, 0.3327, 0.8763], ["Al", 0.5395, 0.7007, 0.5683], ["La", 0.6754, 0.231, 0.3873], ["O", 0.5386, 0.167, 0.892], ["La", 0.7321, 0.192, 0.0283], ["O", 0.26, 0.3918, 0.9217], ["O", 0.873, 0.3009, 0.409], ["La", 0.7616, 0.7641, 0.4358], ["La", 0.3938, 0.2565, 0.9837], ["N", 0.4428, 0.6867, 0.9889], ["La", 0.8614, 0.536, 0.0017], ["N", 0.5107, 0.4861, 0.1283], ["La", 0.3136, 0.5334, 0.0499], ["O", 0.9039, 0.7222, 0.8752], ["O", 0.1721, 0.4187, 0.1907], ["O", 0.0034, 0.6328, 0.6466], ["O", 0.5293, 0.7099, 0.2226], ["N", 0.3907, 0.4472, 0.4775], ["La", 0.2266, 0.0446, 0.7468], ["Al", 0.5506, 0.6384, 0.0929], ["La", 0.5041, 0.9864, 0.5053], ["Al", 0.697, 0.8904, 0.6934], ["O", 0.6564, 0.4269, 0.3287], ["Al", 0.8351, 0.4046, 0.7946], ["La", 0.1921, 0.4295, 0.4545], ["O", 0.2434, 0.6375, 0.2116], ["N", 0.8348, 0.0988, 0.2028], ["O", 0.5856, 0.0092, 0.7], ["La", 0.6842, 0.1793, 0.7443], ["La", 0.4915, 0.5481, 0.3334], ["O", 0.7741, 0.4167, 0.133], ["La", 0.6008, 0.6333, 0.8394], ["N", 0.0557, 0.5513, 0.3755]]}, "structure_after_r2scan": {"lattice_angstrom": [[12.113, -0.055, -0.126], [-0.055, 11.761, 0.066], [-0.126, 0.066, 11.806]], "sites_fractional": [["O", 0.7885, 0.8344, 0.2523], ["La", 0.6999, 0.4803, 0.6035], ["N", 0.3002, 0.2097, 0.1532], ["O", 0.3909, 0.0421, 0.0087], ["La", 0.4572, 0.2507, 0.6013], ["La", 0.4867, 0.0911, 0.1807], ["N", 0.8842, 0.1031, 0.9422], ["La", 0.8768, 0.4574, 0.3225], ["O", 0.6125, 0.8339, 0.5885], ["O", 0.4095, 0.7024, 0.5206], ["Al", 0.1103, 0.5549, 0.245], ["O", 0.1501, 0.2558, 0.3462], ["La", 0.3597, 0.783, 0.2149], ["O", 0.8567, 0.3582, 0.6754], ["N", 0.97, 0.7685, 0.4448], ["Al", 0.9865, 0.6228, 0.5014], ["Al", 0.7712, 0.9785, 0.2913], ["La", 0.9901, 0.823, 0.2546], ["N", 0.2183, 0.6703, 0.8604], ["La", 0.2052, 0.0204, 0.0861], ["O", 0.6798, 0.6681, 0.0432], ["O", 0.183, 0.3125, 0.6239], ["La", 0.9822, 0.133, 0.3218], ["Al", 0.3956, 0.5569, 0.5982], ["N", 0.3849, 0.9604, 0.2999], ["O", 0.6258, 0.6302, 0.4798], ["O", 0.8441, 0.5677, 0.4797], ["O", 0.8352, 0.9884, 0.7025], ["N", 0.7745, 0.5651, 0.7841], ["La", 0.0818, 0.7303, 0.9928], ["La", 0.0331, 0.2596, 0.9287], ["N", 0.9741, 0.4545, 0.8944], ["Al", 0.3344, 0.7464, 0.9361], ["N", 0.6297, 0.0393, 0.0168], ["N", 0.9979, 0.626, 0.159], ["N", 0.051, 0.1824, 0.1255], ["La", 0.9748, 0.9261, 0.5637], ["O", 0.0775, 0.0921, 0.5137], ["O", 0.2547, 0.5701, 0.6287], ["La", 0.7463, 0.894, 0.0318], ["La", 0.1439, 0.5025, 0.7823], ["Al", 0.639, 0.3956, 0.1987], ["Al", 0.9535, 0.0618, 0.0788], ["N", 0.0178, 0.9209, 0.0464], ["O", 0.0051, 0.1631, 0.7378], ["N", 0.521, 0.5891, 0.6857], ["La", 0.505, 0.993, 0.8544], ["O", 0.645, 0.2824, 0.5947], ["La", 0.2517, 0.08, 0.3863], ["La", 0.9991, 0.2734, 0.5798], ["O", 0.639, 0.0176, 0.3327], ["O", 0.118, 0.9761, 0.2839], ["O", 0.1305, 0.9166, 0.7063], ["O", 0.668, 0.8507, 0.8366], ["O", 0.6211, 0.2463, 0.2032], ["O", 0.3971, 0.8228, 0.821], ["O", 0.258, 0.823, 0.0417], ["La", 0.9802, 0.9644, 0.8426], ["Al", 0.1673, 0.2722, 0.1938], ["O", 0.4918, 0.165, 0.435], ["O", 0.8127, 0.781, 0.6492], ["O", 0.3362, 0.0333, 0.5635], ["Al", 0.8805, 0.6761, 0.7394], ["O", 0.1826, 0.1268, 0.9022], ["O", 0.8528, 0.9947, 0.4178], ["La", 0.2599, 0.7688, 0.6853], ["O", 0.7641, 0.3202, 0.8792], ["Al", 0.5448, 0.7019, 0.5789], ["La", 0.677, 0.215, 0.4028], ["O", 0.4001, 0.1645, 0.7746], ["La", 0.7456, 0.2035, 0.049], ["O", 0.2378, 0.3937, 0.9266], ["O", 0.8746, 0.2788, 0.4083], ["La", 0.7679, 0.7581, 0.4455], ["La", 0.3447, 0.2307, 0.9496], ["N", 0.436, 0.6649, 0.0168], ["La", 0.853, 0.5583, 0.0217], ["N", 0.5212, 0.4802, 0.1549], ["La", 0.3227, 0.494, 0.0816], ["O", 0.9309, 0.7492, 0.864], ["O", 0.1545, 0.4227, 0.1841], ["O", 0.9974, 0.623, 0.6556], ["O", 0.5308, 0.7047, 0.2422], ["N", 0.4099, 0.4342, 0.5048], ["La", 0.2071, 0.1048, 0.6978], ["Al", 0.5536, 0.6315, 0.1127], ["La", 0.4976, 0.9658, 0.4705], ["Al", 0.7107, 0.899, 0.6969], ["O", 0.6684, 0.419, 0.3491], ["Al", 0.8473, 0.4275, 0.8089], ["La", 0.2178, 0.4193, 0.4577], ["O", 0.2487, 0.6157, 0.2362], ["N", 0.8425, 0.0583, 0.1827], ["O", 0.6241, 0.035, 0.6937], ["La", 0.7682, 0.1711, 0.7433], ["La", 0.5033, 0.5372, 0.3568], ["O", 0.7735, 0.4177, 0.1417], ["La", 0.593, 0.6655, 0.8527], ["N", 0.0597, 0.5275, 0.3979]]}, "run_times": ["r²SCAN and HSE06 on the channel in our DFT code, 2 runs (3 to 12 atoms): 17 to 235 s each on 16 vCPUs (AMD EPYC, Intel Xeon).", "melt, quench and vibrations of the glass with PET-MAD, 6 runs (99 atoms): 1,739 to 2,345 s each on 4 vCPUs (AMD EPYC).", "r²SCAN relaxation of the glass in our DFT code, 6 runs (99 atoms): 188 to 431 s each on 16 vCPUs (AMD EPYC).", "levels of the glass in our DFT code, once with HSE06 and twice with dielectric-dependent PBE0, 6 runs (99 atoms): 230 to 363 s each on 16 vCPUs (AMD EPYC).", "melt and quench of the film with PET-MAD, 16 runs (150 atoms): 1,892 to 2,724 s each on 4 vCPUs (AMD EPYC).", "relaxation of the sheet on the film with PET-MAD and D3, 16 runs (186 atoms): 389 to 907 s each on 4 vCPUs (AMD EPYC).", "r²SCAN+rVV10 relaxation of the stack in our DFT code, 16 runs (186 atoms): 154 to 288 s each on 16 vCPUs (AMD EPYC, Intel Xeon)."]}